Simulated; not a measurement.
{"formula": "ZrRh4Zn2Sn", "space_group": "P4/mmm", "property": "optical response and colour of a metal", "method": {"name": "r²SCAN", "program": "dft", "known_error": "In our tests on 21 metals, its reflectance near 633 nm missed the measured one by 4 percentage points in the median, but by 19 to 28 in copper, TiN and AuAl₂, and in an earlier test by 38 in VN."}, "notes": ["The spectrum is that of independent particles, without local fields or spin–orbit coupling. The free electrons' damping isn't calculated, but taken as 0.1 eV. The transitions between bands are smeared by 0.1 eV, and their lifetimes, which would smooth peaks and dips, are left out.", "A reflectance is a flat surface's at normal incidence, and the colour is that of its mirror reflection in daylight. They and ε are means over polarisations. The film is free-standing and has that mean ε, and the sunlight is AM1.5G. The sphere is far smaller than the wavelength, and a value for a range is a mean over photon energy. The dip is the lowest clear local minimum from 390 to 750 nm, and its place is only rough.", "The lowest plasmon is taken as the first energy at which ε₁ rises through zero with an ε₂ under 2, or under 5 if that zero is sharp. The strongest peak of energy loss can lie far higher. Over 8 eV ε₁ often grazes zero, so the plasmon can be many eV wide, and another zero could have counted. Its energy hasn't been tested against measurement."], "values": {"unscreened_plasma_energy_of_free_electrons_eV": 3.26, "least_unscreened_plasma_energy_over_polarisations_eV": 3.08, "polarisation_of_plasmon_and_onset": "along c", "lowest_plasmon_eV": 16.34, "interband_onset_eV": null, "reflectance_percent": {"450 nm": 52, "550 nm": 54, "633 nm": 51, "650 nm": 50}, "permittivity_at_633_nm": {"ε1": 14, "ε2": 23}, "dip_in_reflectance": {"wavelength_nm": 700, "reflectance_percent": 48}, "interband_ε2": {"0.5 eV": 40, "0.75 eV": 33, "1 eV": 25, "1.25 eV": 27, "1.5 eV": 22, "2 eV": 25, "3 eV": 16, "5 eV": 9.9}, "colour_CIELAB": {"L*": 78, "a*": -2, "b*": 1, "C*": 2}, "sunlight_absorbed_by_an_opaque_piece_percent": 47, "daylight_through_a_10_nm_film_percent": 17, "width_of_hyperbolic_range_eV": 0.0, "absorption_of_a_small_sphere_in_water_um2_per_um3": {"400 to 700 nm": 11, "700 to 1350 nm": 4.6}, "mean_interband_ε2_from_800_to_2500_nm": 30}, "structure": {"cell": {"a": 4.308, "c": 6.513}, "sites": [["Zr", "1a", 0, 0, 0], ["Rh", "4i", 0, 0.5, 0.2553], ["Zn", "1b", 0, 0, 0.5], ["Zn", "1c", 0.5, 0.5, 0], ["Sn", "1d", 0.5, 0.5, 0.5]], "relaxed_in": "r²SCAN", "starting_structure": "a calculated one from the Open Quantum Materials Database"}, "ground_state": {"method": "r²SCAN", "program": "dft", "energy_above_hull_meV_per_atom": 0, "magnetic_order": "none"}, "notes_on_the_results": {"notes": ["The free electrons' plasma energy is 3.26 eV (3.1 across c and 3.6 along c). The plasmon is given for light polarised along c, where the crystal conducts best. That polarisation's ε₁ first rises through zero at 0.37 eV, but with an ε₂ of 36 that is too damped to count as a plasmon. The lowest zero that is sharp, or has little loss, is the plasmon at 16.34 eV.", "Up to 8 eV, the mean ε₂ of the transitions between bands has local peaks of 54 at 0.6 eV and 27 at 2.1 eV. For light polarised along c, the ε₂ of the transitions between bands is already over 1 at 0.3 eV, the lowest energy that is looked at, so no onset is given. A clear window, in which it stays under 1 just above the plasmon, is looked for only where the plasmon lies under 5 eV.", "At 633 nm, depending on the polarisation, it reflects 53% across c and 48% along c, a contrast of 5 points.", "The absorption of a small sphere of it in water has no strong, clear peak between 0.5 and 5 eV, but rises to 47 μm² per μm³ by 5 eV. The sphere's plasmon needs ε₁ near −3.5 and a small ε₂.", "From 2.43 eV to 3.39 eV, ε₁ is negative for one polarisation and positive for another, and that is the widest of several such stretches. But to count as hyperbolic it has to be larger in size than ε₂ in both, and no such range is 0.05 eV wide. Within that stretch it comes nearest at 2.52 eV, where ε is 3.9 + 20i across c and −5.0 + 26i along c."]}, "run_times": {"this_property": ["r²SCAN single point with independent-particle optics (8 atoms, 490 k-points, 63 empty bands): 24 min on 4 vCPUs (AMD EPYC)."]}}